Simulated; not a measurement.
{"formula": "BaZnMn2F8", "space_group": "P2/m", "property": "relaxed structure and formation energy", "method": {"name": "r²SCAN+U (U = 1.7 eV on Mn)", "program": "dft", "known_error": "On oxides and halides with a U in our tests, it missed measured formation enthalpies by 0.03 eV per atom and volumes by 1% on average. Its competing phases and elements may have used any of our builds. Put on one zero, their energies agreed within 0.13 meV per atom in nine of ten, but about one magnetic run in fifty ended in another state."}, "notes": ["The hull is built from a list of measured and predicted phases of these elements, in the same method. Most of those were relaxed by a learned potential and then loosely by DFT, which in a few left the potential's cell as it was.", "The energies of the metals with a U, and of O₂, F₂ and Cl₂, each have a shift that is fitted to measured formation enthalpies.", "In our tests on fluorides of Cr and Co, the method favoured the metal's higher valence by about 0.2 eV per metal atom, which bears on the energy above the hull.", "A label such as F1 counts that element's sites, in the structure's order.", "The formation energy is relative to bcc Ba, hcp Zn, Mn's fitted energy and F₂'s fitted energy.", "Our list of phases has no other structure of this formula, so none was compared.", "In our tests on five chlorides and bromides, the gap in r²SCAN with a U was up to 1.5 eV too narrow. We have tested no fluoride, whose gap may be several eV too narrow.", "r²SCAN+U can choose the wrong magnetic order, or give one to a crystal that really has none."], "values": {"formation_energy_eV_per_atom": -3.089, "energy_above_hull_meV_per_atom": 101, "band_gap_eV": 3.57, "gap_is_direct": false, "least_direct_gap_eV": 3.77, "density_g_per_cm3": 4.44, "volume_Å3_per_atom": 14.49, "magnetic_order": "antiferromagnetic", "kind_of_order_is_decided_in_this_method": true, "net_moment_μB_per_formula_unit": 0.0, "dimensions_of_bonding": 3, "is_polar": false, "nearest_neighbours_Å": {"Zn–F": 2.02, "Mn–F": 2.07, "Ba–F": 2.54}, "neighbours": {"Ba": "8 F (6 at 2.54 and 2 at 3.09 Å)", "Zn": "6 F (4 at 2.02 and 2 at 2.14 Å) [ZnF₆ octahedron, angles 84 to 96°]", "Mn": "6 F (2 at 2.07, 2 at 2.18 and 2 at 2.25 Å)", "F1": "2 Mn at 2.25 Å (115° apart) and 2 Ba at 2.54 and 3.09 Å", "F2": "1 Zn at 2.14 Å and 2 Mn at 2.18 Å", "F3": "1 Zn at 2.02 Å, 1 Mn at 2.07 Å (Zn–F–Mn 138°) and 1 Ba at 2.54 Å"}, "shortest_distances_of_other_pairs_Å": {"Mn–Mn": 3.23, "Ba–Zn": 3.51, "Zn–Mn": 3.82, "Ba–Mn": 3.95}, "lowest_mixture_of_other_formulas": [{"formula": "MnF2", "space_group": "P4_2/mnm", "share_of_atoms": 0.464, "formation_energy_eV_per_atom": -2.953, "structure_is_from": "the Materials Project"}, {"formula": "Ba6Zn7F26", "space_group": "C2/m", "share_of_atoms": 0.464, "formation_energy_eV_per_atom": -3.365, "structure_is_from": "the Materials Project"}, {"formula": "BaMnF4", "space_group": "Cmc2_1", "share_of_atoms": 0.071, "formation_energy_eV_per_atom": -3.58, "structure_is_from": "the Materials Project"}], "energy_above_that_mixture_meV_per_atom": 101}, "structure": {"cell": {"a": 4.843, "b": 7.019, "c": 5.118, "beta": 92.03}, "sites": [["Ba", "1a", 0, 0, 0], ["Zn", "1b", 0, 0.5, 0], ["Mn", "2l", 0.5, 0.2702, 0.5], ["F", "2m", 0.4235, 0, 0.722], ["F", "2n", 0.3256, 0.5, 0.7278], ["F", "4o", 0.1665, 0.2987, 0.238]], "relaxed_in": "r²SCAN+U (U = 1.7 eV on Mn)", "before_relaxation": {"source": "a calculated one from the Alexandria database", "space_group": "P2/m", "cell": {"a": 5.056, "b": 7.069, "c": 5.2, "beta": 92.49}, "sites": [["Ba", "1a", 0, 0, 0], ["Zn", "1b", 0, 0.5, 0], ["Mn", "2l", 0.5, 0.2702, 0.5], ["F", "2m", 0.3848, 0, 0.7013], ["F", "2n", 0.3136, 0.5, 0.7155], ["F", "4o", 0.1839, 0.2973, 0.2253]]}}, "notes_on_the_results": {"notes": ["DFT reaches this structure both by itself and after a learned potential has taken the relaxation's first steps. No distortion of lower symmetry was looked for, except any that an order of spins or orbitals brings, so the crystal may be unstable against one.", "Through its 8 F, Ba shares edges with 2 Ba, 2 Zn and 4 Mn, and corners with 4 Mn. Through its 6 F, Zn shares edges with 2 Ba, and corners with 8 Mn. Through its 6 F, Mn shares edges with 2 Ba and 2 Mn, and corners with 2 Ba and 4 Zn.", "Occupations of the d shells' natural orbitals, out of 1 for each spin, with U = 1.7 eV on Mn: Mn, majority 1.00 × 4, 0.99 and minority 0.07, 0.06, 0.03, 0.02 × 2.", "The band gap is indirect, from the zone-boundary point k = (0, 0.5, 0.5) to Γ. The least direct gap lies at Γ. Here k is in the reciprocal axes of the conventional cell."]}, "run_times": {"relaxation_and_ground_state": ["The learned potential PET-OMat, first guess at the structure, which DFT may not use (12 atoms): 11 s on 4 vCPUs (AMD EPYC).", "r²SCAN+U single point, 11 runs (spin-polarised): from 11 s (12 atoms, 60 k-points) to 22 s (24 atoms, 30 k-points, light settings) on 4 vCPUs (AMD EPYC), summing to 2.7 min.", "r²SCAN+U single point, 14 runs (spin-polarised): from 6 s (24 atoms, 36 k-points, light settings) to 17 s (12 atoms, 240 k-points) on 16 vCPUs (AMD EPYC), summing to 2.1 min.", "r²SCAN+U relaxation, 2 runs (12 atoms, spin-polarised): 12 s (36 k-points, 6 steps) and 15 s (60 k-points, 9 steps) on 16 vCPUs (AMD EPYC).", "r²SCAN+U single point with band energies, 2 runs (12 atoms, 240 k-points, spin-polarised): 21 s (bands at 15 k-points) and 28 s (bands at 115 k-points) on 16 vCPUs (AMD EPYC).", "Together these used 66 vCPU-minutes."]}}